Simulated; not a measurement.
{"formula": "Na4CdP2", "space_group": "R-3m", "property": "Bader charges", "method": {"name": "r²SCAN+rVV10, with Bader's analysis of the density", "program": "our DFT code", "known_error": "In our tests on over 100 crystals, our DFT code's and VASP's mean charges of an element differed by 0.01 e in the median, and by about 0.3 e at most, in perchlorates, where our DFT code's match a calculation with all the electrons."}, "notes": ["A Bader charge is not an oxidation state: in a salt it's usually smaller, and in an alloy it also counts how the atoms share the space.", "Our own script averages the atoms' charges, and gives any maximum of the density on a bond between two like atoms of a non-metal or metalloid to those atoms.", "The remaining notes are on the crystal's structure and ground state.", "The gap in r²SCAN+rVV10 is typically 20 to 30% too narrow, by our tests."], "structure": {"cell": {"a": 4.968, "c": 25.486}, "sites": [["Na", "6c", 0, 0, 0.2065], ["Na", "6c", 0, 0, 0.4057], ["Cd", "3a", 0, 0, 0], ["P", "6c", 0, 0, 0.0938]], "relaxed_in": "r²SCAN+rVV10", "starting_structure": "a calculated one from the Materials Project"}, "values": {"mean_charges_e": {"Na": 0.81, "Cd": 0.1, "P": -1.66}, "mean_basin_volumes_Å3": {"Na": 11.1, "Cd": 39.2, "P": 48.9}}, "ground_state": {"method": "r²SCAN+rVV10", "program": "our DFT code", "energy_above_hull_meV_per_atom": 19, "magnetic_order": "none"}, "run_times": {"this_property": ["Our DFT code, r²SCAN+rVV10 single point with Bader charges (7 atoms, 256 k-points): 17 s on 4 vCPUs (AMD EPYC)."]}}